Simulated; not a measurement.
{"formula": "Sc5NS4", "space_group": "I4/mmm", "property": "plasma frequency and Fermi velocity", "method": {"name": "r²SCAN", "program": "The DFT code and BoltzTraP2 26.3.1", "known_error": "In our tests on 28 metals, its plasma frequencies missed the measured ones by 13% in the median and were mostly too high, most of all in the magnets Fe and FeSn, at 1.7 and 2.6 times the measured."}, "notes": ["BoltzTraP2 interpolated the bands from 335 irreducible k-points. The sums over the Fermi surface are at 300 K, without spin–orbit coupling. The plasma frequency is Drude's, unscreened. All electrons are taken to have one mean free path λ, which isn't calculated. Correlations that make electrons heavier are left out."], "structure": {"cell": {"a": 3.588, "c": 25.798}, "sites": [["Sc", "2a", 0, 0, 0], ["Sc", "4e", 0, 0, 0.2036], ["Sc", "4e", 0, 0, 0.4182], ["N", "2b", 0, 0, 0.5], ["S", "4e", 0, 0, 0.0986], ["S", "4e", 0, 0, 0.3047]], "relaxed_in": "r²SCAN", "starting_structure": "a calculated one from the Alexandria database"}, "values": {"plasma_frequency_eV": 4.7, "rms_fermi_velocity_1e5_m_per_s": 6.0, "resistivity_times_mean_free_path_1e-16_ohm_m2": 13.8, "lowest_plasma_frequency_eV": 2.8, "highest_plasma_frequency_eV": 5.41, "resistivity_times_mean_free_path_along_best_axis_1e-16_ohm_m2": 10.7, "resistivity_times_mean_free_path_along_worst_axis_1e-16_ohm_m2": 33.9}, "ground_state": {"method": "r²SCAN", "program": "dft", "energy_above_hull_meV_per_atom": 93, "magnetic_order": "none"}, "notes_on_the_results": {"notes": ["The plasma frequency is 5.41 eV in the ab plane and 2.80 along c, with a root mean square of 4.70. On their own k-mesh, these sums have 0.39 states per eV and atom at the Fermi level.", "The resistivity times λ is 10.7 × 10⁻¹⁶ Ω m² in the ab plane and 33.9 along c, with a harmonic mean of 13.8."]}, "run_times": {"this_property": ["r²SCAN single point with band energies (10 atoms, 256 k-points, bands at 63 k-points): 8 s on 4 vCPUs (AMD EPYC).", "r²SCAN single point with band energies, 4 runs (10 atoms, 256 k-points): from 7 s (bands at 132 k-points) to 17 s (bands at 335 k-points) on 16 vCPUs, summing to 42 s.", "BoltzTraP2, band interpolation and Boltzmann transport, 3 runs (10 atoms, 7 bands): from 4 s (63 irreducible k-points) to 6 s (335 irreducible k-points) on 4 vCPUs (Intel Xeon), summing to 15 s.", "Together these used 13 vCPU-minutes."]}}